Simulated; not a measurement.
{"formula": "Rb4NpSe5", "space_group": "I4", "property": "band gap", "method": {"name": "HSE06, without phonons or spin–orbit coupling", "program": "dft", "known_error": "We have no test on such magnets, and in our tests on four magnetic dioxides of actinides HSE06 missed the measured gap by 0.3 eV on average."}, "notes": ["HSE06 with spin–orbit coupling isn't set up here for magnets.", "Spin–orbit coupling, which is left out, splits a partly filled f shell, and may change this gap markedly.", "The remaining notes are on the crystal's structure and ground state.", "A partly filled 5f shell has several states in r²SCAN, and a calculation can end in one that is up to 0.1 eV per atom above the lowest, with another gap and another ranking of the magnetic orders.", "The ground state's moments on neptunium are the spins alone, without the orbital moments that spin–orbit coupling brings. The real moments on neptunium, and their order, may be quite different, or they may vanish.", "r²SCAN puts the filled 5f levels of neptunium too high and the empty ones too low, which can close a gap, and then makes its magnetic order unreliable.", "r²SCAN+rVV10 can give a metal moments that are too large, or that the real one lacks, and can choose the wrong order."], "caution": "Some of these results are doubtful; see the notes after them.", "structure": {"cell": {"a": 10.378, "c": 6.671}, "sites": [["Rb", "8c", 0.0825, 0.3047, 0], ["Np", "2a", 0, 0, 0.4657], ["Se", "2a", 0, 0, 0.0622], ["Se", "8c", 0.0853, 0.2429, 0.502]], "relaxed_in": "r²SCAN+rVV10", "starting_structure": "a calculated one from the Alexandria database"}, "values": {"band_gap_eV": 0.38, "gap_type": "direct", "valence_top_at": "Γ", "conduction_bottom_at": "Γ", "least_direct_gap_eV": 0.38, "band_gap_with_spin_orbit_eV": null}, "ground_state": {"method": "r²SCAN+rVV10", "program": "dft", "energy_above_hull_meV_per_atom": 144, "band_gap_eV": 0.0, "band_gap_with_spin_orbit_eV": 0.0, "magnetic_order": "ferromagnetic", "kind_of_order_is_decided_in_this_method": false}, "notes_on_the_results": {"notes": ["Both edges belong to the majority spin.", "HSE06's state is the lower of two that were found with the d or f orbitals filled differently, by 22 meV per atom.", "The remaining notes are on the crystal's structure and ground state.", "The magnetic order is undecided, since the lowest states are too close to rank with confidence."]}, "run_times": {"this_property": ["HSE06 single point with band energies (10 atoms, 45 k-points, bands at 8 k-points, spin-polarised): 10 min on 16 vCPUs (Intel Xeon).", "HSE06 single point with band energies, 2 runs (10 atoms, 45 k-points, spin-polarised): 6.4 min (bands at 8 k-points) and 6.8 min (bands at 7 k-points) on 32 vCPUs (Intel Xeon).", "PBEsol+U single point, 6 runs (10 atoms, 3×3×3 k-mesh, spin-polarised): 27 to 87 s each on 4 vCPUs (Intel Xeon), summing to 5.7 min.", "PBEsol+U search for the lowest filling of the orbitals (10 atoms, 3×3×3 k-mesh, spin-polarised, light settings): 30 s on 4 vCPUs (Intel Xeon).", "Together these used 10 vCPU-hours."]}}